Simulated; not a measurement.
{"step": "CH3NH* → CH2NH* + H*", "face": "tetragonal WSi₂(112)", "about": "Part of a network of reactions for the thermal atomic layer deposition of WSi2 on itself. The slab was cut from the crystal at rev-vdW-DF2's lattice (a = 3.226, c = 7.858 Å), and is 8.4 Å thick, with its lowest 57% of atoms held and Si outermost. In rev-vdW-DF2 it had the lowest surface energy of 19 endings of 9 low-index faces that aren't polar, each in its smallest cell, at chemical potentials midway between those of the film's equilibria with its two neighbouring solids. In rev-vdW-DF2's tests of this slab with Cl, CO and an adatom, a finer k-mesh than the energies' moved an energy of adsorption by up to 0.005 eV (0.3%), a wider cell (where the site was the same) by 0.04 eV (2.4%), and more held layers by 0.09 eV (5.5%), where the percentages are of those energies' mean size. Its outer atoms shift off their symmetric places, in patterns that lie within 0.02 eV a cell of one another. The film is taken to be this form of the crystal, though it may grow in another, or be amorphous.", "method": "Plane-wave PAW DFT in our DFT code. rev-vdW-DF2 made the structures and vibrations, from starts that learned potentials proposed, and r²SCAN+rVV10, optB88-vdW and RPBE are single points on those structures. optB88-vdW is close kin to rev-vdW-DF2, so their agreement shows little, and RPBE has no dispersion, so it binds large fragments too weakly. A star marks what is adsorbed. Each fragment is alone in its cell on a clean face, where a film that grows is crowded and rough. Energies are electronic, with no zero-point energy unless they say so. The slab is W24Si60, with its lowest 48 atoms held, in a cell of 1.24 nm² by 25 Å, with a dipole correction. Its k-mesh is 2×2 shifted for structures and 3×3 for energies, which are extrapolated from a Gaussian smearing of 0.2 eV. Each energy had a search for lower electronic states. rev-vdW-DF2's also tested for a magnet, and the other methods have spin only where it found one. Wavenumbers are with the slab held still, so by the reduced mass the stretch of a bond to one of its atoms is too low, by up to about half where that atom is much the lighter. Reactants and products are each at their lowest found, and apart, from runs that aren't among those timed here. Atoms count as bonded within 1.22 times the sum of their covalent radii plus 0.1 Å, and hollows of different stacking aren't told apart.", "search": "The learned potential PET-MAD began 18 scans and 40 guesses with the bonds half made, and refined the lowest, which it also tried at 24 other places. Another learned potential climbed from 32 copies of the lowest tops. DFT tried 3 of the lowest paths, and a lower one may exist. Moves between sites and conformers are taken to be faster than the step. One calculator jumped between all these structures, which is the likely cause of any warning on its trajectory's energy.", "known_errors": ["Against 15 barriers of small molecules on Ru, Rh, Ir and NiAl, derived from measurements (three are those of functionals that match molecular beams, one of them RPBE), the mean absolute error was 0.41 eV (46% of the mean size) in rev-vdW-DF2, 0.50 (55%) in r²SCAN+rVV10, 0.35 (39%) in optB88-vdW and 0.16 (18%) in RPBE. On average rev-vdW-DF2 put the 7 from the gas 0.56 eV (77%) too low, the 5 splittings on the surface 0.29 eV (31%) too low and the 3 recombinations 0.28 eV (22%) too high. In rev-vdW-DF2, 29 differences between them of over 0.2 eV (0.87 on average) were 58% off, and 86% had the right sign. So rev-vdW-DF2 missed our pass mark (0.2 eV and 25%, with differences under 50% off and 85% right in sign). RPBE met it. Trends between faces are barely tested. No measured case had a halogen, a precursor or a large ligand, or was on Mo or a silicide.", "A random 162 steps were searched again on PET-MAD alone, about three times as hard and from another seed. In rev-vdW-DF2 its top was over 0.1 eV lower (about 14% of a typical barrier) in 24, and that much higher in 11. Only 10 of the lower ones were converged saddles that lead to the products, and those were at most 0.5 eV lower.", "As a test of the program alone, VASP made r²SCAN+rVV10 single points on the same structures for 1099 steps of smaller fragments without spin. Its barriers differed from our DFT code's by a mean 0.004 eV (0.6% of their mean size), and by at most 0.03."], "outcome": "The top is a saddle that was converged on DFT's forces, with a negative curvature along its mode. DFT relaxations from its two sides gave the structures before and after it. Those could stop at 0.05 eV/Å, so either may be a shelf and no true minimum.", "top_above_the_reactants_eV": {"rev-vdW-DF2": 1.22, "r²SCAN+rVV10": 1.28, "optB88-vdW": 1.25, "RPBE": 1.39, "range": "0.17 eV, 13% of their mean size (0.06 eV without RPBE)"}, "reaction_energy_eV": {"rev-vdW-DF2": 0.21, "r²SCAN+rVV10": 0.12, "optB88-vdW": 0.21, "RPBE": 0.39, "range": "0.27 eV, 116% of their mean size (0.09 eV without RPBE)", "signs": "agree"}, "rates": {"about": "By transition-state theory, at kT/h over the highest in free energy of the top and the two sides, with no tunnelling, diffusion or count of equivalent paths. Where two fragments meet, a constant is per site, and is to be multiplied by both coverages. The adsorbate's atoms vibrate harmonically on a rigid slab, with imaginary modes and those under 50 cm⁻¹ raised to that, which understates the entropy of what is loosely bound.", "°C": [200, 300, 400], "forward": {"rev-vdW-DF2_zero_point_change_to_the_top_eV": -0.14, "rev-vdW-DF2_prefactor_over_the_top_at_300_°C_per_s": "3.6e+11", "log10_rate_constant_per_s": {"rev-vdW-DF2": [0.0, 2.0, 3.5], "r²SCAN+rVV10": [-0.5, 1.6, 3.1], "optB88-vdW": [-0.3, 1.8, 3.3], "RPBE": [-1.8, 0.6, 2.2], "range": [1.8, 1.4, 1.3], "range_without_RPBE": [0.5, 0.4, 0.4]}}, "backward": {"rev-vdW-DF2_zero_point_change_to_the_top_eV": -0.04, "rev-vdW-DF2_prefactor_over_the_top_at_300_°C_per_s": "1.1e+13", "log10_rate_constant_per_s": {"rev-vdW-DF2": [2.6, 4.5, 5.8], "r²SCAN+rVV10": [1.1, 3.3, 4.7], "optB88-vdW": [2.4, 4.3, 5.6], "RPBE": [2.7, 4.6, 5.9], "range": [1.6, 1.3, 1.2], "range_without_RPBE": [1.5, 1.2, 1.1]}}}, "in_rev-vdW-DF2": {"apart": {"CH3NH*": "N to 1 Si", "CH2NH*": "C to 1 Si; N to 1 Si", "H*": "H to 1 Si"}, "along_the_path": {"before": {"eV_against_the_top_on_the_structures_mesh": -1.24, "parting_C1–H4_Å": 1.1, "bonded": "N to 1 Si"}, "top": {"eV_against_the_top_on_the_structures_mesh": 0.0, "parting_C1–H4_Å": 1.8, "bonded": "H to 1 Si; N to 1 Si"}, "after": {"eV_against_the_top_on_the_structures_mesh": -0.49, "parting_C1–H4_Å": 4.65, "bonded": "H to 1 Si; N to 1 Si"}}, "at_the_top": {"bonds_to_the_slab_Å": {"H4–Si(s)": [1.64], "N5–Si(s)": [1.86]}, "own_bonds_Å": {"C1–H2": 1.09, "C1–H3": 1.09, "C1–N5": 1.33, "N5–H6": 1.02}, "bader_charge_e": -0.79, "bader_charges_e": {"C1": 0.53, "H2": 0.09, "H3": 0.07, "H4": -0.45, "N5": -1.41, "H6": 0.39}, "work_function_eV": {"clean": 4.63, "with_it": 3.87}, "largest_move_of_a_slab_atom_Å": 0.43, "wavenumbers_cm-1": "638i 119 177 271 305 446 546 760 835 971 1072 1254 1349 1386 1472 3016 3134 3384", "structure_Å": "C1 0.00 0.00 2.28; H2 0.65 0.79 1.90; H3 -0.45 0.10 3.27; H4 -1.38 0.88 1.54; N5 0.14 -1.21 1.75; H6 -0.41 -1.96 2.18; Si(s) -2.02 1.39 0.12; Si(s) 0.79 -1.56 0.04"}}, "run_times": ["a search for a fragment's poses with the learned potential PET-MAD (90 atoms): 255 s on 16 vCPUs (Intel Xeon).", "a search for a step's saddles with the learned potential PET-MAD (90 atoms): 1,125 s on 16 vCPUs (Intel Xeon).", "rev-vdW-DF2 search for a saddle and its ends in our DFT code, with the learned potential PET-MAD choosing the steps, 2 runs (90 atoms): 492 to 1,211 s each on 16 vCPUs (AMD EPYC, Intel Xeon).", "rev-vdW-DF2 relaxation of a slab in our DFT code (84 atoms): 26 s on 16 vCPUs (AMD EPYC).", "rev-vdW-DF2 single point on a slab in our DFT code, with a search for lower electronic states, 3 runs (84 to 90 atoms): 16 to 216 s each on 16 vCPUs (AMD EPYC).", "r²SCAN+rVV10 single point on a slab in our DFT code, with a search for lower electronic states, 2 runs (84 to 90 atoms): 82 to 114 s each on 16 vCPUs (AMD EPYC).", "optB88-vdW single point on a slab in our DFT code, with a search for lower electronic states, 2 runs (84 to 90 atoms): 29 to 38 s each on 16 vCPUs (AMD EPYC).", "RPBE single point on a slab in our DFT code, with a search for lower electronic states, 2 runs (84 to 90 atoms): 19 to 95 s each on 16 vCPUs (AMD EPYC, Intel Xeon).", "searches for saddles and their ends with a learned potential, and not DFT (90 atoms): 7 s on one shared H100.", "rev-vdW-DF2 force constants of an adsorbate by finite differences in our DFT code (90 atoms): 610 s on 16 vCPUs (AMD EPYC)."]}